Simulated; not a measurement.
{"formula": "ErSeI", "space_group": "Pmmn", "property": "band gap", "method": {"name": "HSE06, without phonons or spin–orbit coupling, but for the values that name the coupling", "program": "our DFT code", "known_error": "In our tests on six semiconductors with 4f electrons in the core, HSE06's gap was narrower than the measured one, mostly an edge of absorption, by 0.35 eV on average and by up to 0.6."}, "notes": ["Real 4f levels can lie within the gap, and absorb light below it.", "The remaining notes are on the crystal's structure and ground state.", "Er is calculated as trivalent, with its 4f electrons held in the core, so their moment and levels are left out. Its PAW file is pslibrary's, regenerated with an added f projector that was set by agreement with VASP.", "The ground state's values with spin–orbit coupling are our DFT code's without it, plus the changes that VASP finds in r²SCAN, since our DFT code can't add it with our PAW files that hold 4f electrons in the core."], "caution": "The crystal's structure or ground state is in some doubt; see the notes after the results.", "structure": {"origin_choice": 2, "cell": {"a": 4.162, "b": 5.569, "c": 8.831}, "sites": [["Er", "2a", 0.25, 0.25, 0.1246], ["Se", "2b", 0.25, 0.75, 0.0919], ["I", "2b", 0.25, 0.75, 0.6314]], "relaxed_in": "r²SCAN+rVV10", "starting_structure": "a calculated one from the Materials Project"}, "values": {"band_gap_eV": 2.99, "gap_type": "direct", "valence_top_at": "Γ", "conduction_bottom_at": "Γ", "least_direct_gap_eV": 2.99, "band_gap_with_spin_orbit_eV": 2.76, "least_direct_gap_with_spin_orbit_eV": 2.76}, "ground_state": {"method": "r²SCAN+rVV10", "program": "our DFT code", "energy_above_hull_meV_per_atom": 0, "band_gap_eV": 2.52, "band_gap_with_spin_orbit_eV": 2.29, "magnetic_order_without_4f_moments": "none"}, "notes_on_the_results": {"notes": ["The gap with spin–orbit coupling is HSE06's, less the 0.23 eV that the coupling takes from the gap in VASP's r²SCAN on this structure. That is only an estimate, and may be too wide, since VASP's band edges weren't searched for. The least direct gap with it is estimated in the same way. The coupling can't be added in our DFT code, since our PAW files with 4f electrons in the core are only scalar-relativistic.", "The remaining notes are on the crystal's structure and ground state.", "The ground state's band edges weren't searched for again with spin–orbit coupling, so its gap with that may be too wide."]}, "run_times": {"this_property": ["Our DFT code, HSE06 single point with band energies (6 atoms, 64 k-points, bands at 2 k-points): 59 s on 16 vCPUs (AMD EPYC)."]}}